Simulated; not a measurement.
{"formula": "YbBeH4", "space_group": "C2/c", "property": "orbital make-up of the electronic states", "method": {"name": "r²SCAN, with Löwdin's projections of the states", "program": "our DFT code", "known_error": "In our tests on 61 crystals, our DFT code and VASP agreed within 0.05 eV on a centre and 1 point on a share nine times in ten, but another choice of orbitals often changes a share by 10 to 60% of itself, and typically moves a centre by 0.1 eV, or by 0.3 for an early metal's d and 0.7 for a metal's p."}, "notes": ["Our DFT code projects the states on free atoms' orbitals, made orthogonal by Löwdin's method, and our own script averages over energy, so counts and shares are approximate.", "A shell's centre is the mean energy of the middle 80% of its filled states, over all its element's atoms, and its marks are the means around their 10% and 90% points. Its count includes its share of the bonds, so a formally empty shell has one too.", "Energies are from the Fermi level, and states are counted down to −12 eV, or −17 for Yb 5d. A shell may have gaps between its marks, so its centre is a mean and needn't be a level. Weight in a distant band can pull a mark far out, and the centre too.", "Densities of states are of both spins, and are converged to about 5%, except beside narrow peaks and in dips. Those at the Fermi level are averaged over about 0.1 eV, so beside a steep edge they take in its tail.", "The rest of the states lies in shells that aren't named, such as most elements' outer s, or in no orbital, as between the atoms. Most metals' empty p shells aren't projected on, so their neighbours' counts and shares take in part of that weight.", "The d shell of Yb is wide enough to take in part of the neighbours' states, so its weight in the filled states and at the Fermi level can be too high.", "These states are calculated without spin–orbit coupling, which would split Yb 4f.", "The remaining notes are on the crystal's structure and ground state.", "r²SCAN binds trivalent Yb too weakly, by about 0.6 eV for each Yb atom beyond its usual error, and divalent YbCl₂ by 0.4, in our tests against measurement."], "caution": "Some of these results are doubtful; see the notes after them.", "values": {"filled_shells": {"Yb 5d": {"electrons_per_atom": 1.5, "centre_eV": -5.67, "lower_mark_eV": -8.2, "upper_mark_eV": -2.2}, "Yb 4f": {"electrons_per_atom": 13.8, "centre_eV": -0.27, "lower_mark_eV": -0.4, "upper_mark_eV": -0.2}, "H 1s": {"electrons_per_atom": 1.0, "centre_eV": -5.74, "lower_mark_eV": -8.4, "upper_mark_eV": -4.1}}, "states_at_the_fermi_level_per_eV_per_atom": 0.1, "mean_states_per_eV_per_atom_in_ranges_from_the_fermi_level": {"−1.5 to 0 eV": 1.56, "−0.3 to 0 eV": 5.55, "0 to 0.3 eV": 0.043, "0 to 1.5 eV": 0.09}, "shares_at_the_fermi_level_percent": {"Yb 4f": 92, "Yb 5d": 4, "H 1s": 2, "the rest": 2}, "states_at_the_fermi_level_per_eV_per_atom_of_its_element": {"Yb 5d": 0.021, "Yb 4f": 0.55, "H 1s": 0.003}}, "structure": {"cell": {"a": 4.092, "b": 11.081, "c": 4.744, "beta": 98.64}, "sites": [["Yb", "4e", 0, 0.133, 0.25], ["Be", "4e", 0, 0.3965, 0.25], ["H", "8f", 0.0297, 0.3167, 0.0098], ["H", "8f", 0.22, 0.0363, 0.6397]], "relaxed_in": "r²SCAN", "starting_structure": "a guess, made by putting other elements into another crystal's structure, and relaxing or resizing it with learned potentials"}, "ground_state": {"method": "r²SCAN", "program": "our DFT code", "energy_above_hull_meV_per_atom": 0, "magnetic_order": "none"}, "notes_on_the_results": {"notes": ["Averaged over about 0.1 eV, the curve that gives the ranges' means has 0.247 at its own Fermi level, so the figures at the Fermi level depend much on how the states are smeared and sampled.", "Within 1.5 eV of the Fermi level the density of states, per eV and atom and averaged over about 0.1 eV, is highest (9.64) at −0.25 eV. It stays above half of that from −0.38 to −0.18 eV. Unaveraged, it is under 0.002, as in a gap or a very light band, from about −2.96 to −0.56 eV.", "The remaining notes are on the crystal's structure and ground state.", "r²SCAN puts ytterbium's filled 4f states too high, which often closes a gap. In that functional the crystal's electrons nearly fill whole bands, so the real one may well be a semiconductor.", "Spin–orbit coupling takes the ground state's density of states at the Fermi level from 0.10 to 1.21 per eV per atom. So large a change may come from a sharp peak, and is then unreliable."]}, "run_times": {"this_property": ["Our DFT code, r²SCAN single point with density of states (12 atoms, 648 k-points, 4,046-point k-mesh for the density of states): 58 s on 16 vCPUs (Intel Xeon)."]}}